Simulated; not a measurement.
{"series": "Core levels after adsorption of Si2Cl6 on hydroxylated crystalline oxides", "what_changes": "the oxide", "about": "These values are gathered from the members' own records, and the series may have further members that aren't given here. A pair of members is compared in the methods that have both. The methods disagree on it if two put it in opposite orders, each by more than any stated margin, and it's otherwise too close to tell if one is within that margin. Signs are counted likewise. A percentage is null where the mean size is within the margin. Agreement between methods doesn't show that they're right.", "quantities": [{"quantity": "Si 2p3/2 binding energy from the clean face's vacuum level, in eV", "methods_and_checks": ["Plane-wave PAW DFT in VASP 6.6.1, as the difference of total energies with and without a core hole, corrected on a surface for the hole's periodic images. Each functional takes the same structure, which r²SCAN+rVV10 in our DFT code relaxed, mostly from a learned potential's proposal. Each element's binding energies are tied to one measured line, so the functionals' agreement on their size shows little, and it's their changes between members that test them. The runs have a frozen core, and on our test molecules r²SCAN's 2p shifts of Al, Si, P and S were on average 6 to 7% larger than all-electron PySCF's, by up to 0.6 eV, and some metals' were off by as large a share or more. A small shift whose initial- and final-state parts nearly cancel can be off by a larger one. A member with unlike atoms of an element gives the sort that its note names. Unless the quantity names an element, that atom can be of another element from one member to the next, as the one that binds comes first. Outside metals each face has its own zero, its vacuum level, so a change of binding energy between faces includes that of their potentials, and spectra wouldn't show it as it stands. Members can differ in their site and coverage, and their own records have the known errors."], "members": [{"member": "hydroxylated α-Al₂O₃(0001), with 15.3 bridging OH per nm²", "note": "2p3/2 of Si in Si2Cl6, bonded to 3 Cl and Si, and to O of the surface; its own record has a doubt; its sort is unchecked against measurements", "r²SCAN": 106.23, "HSE06": 106.34, "PBEsol": 106.11}, {"member": "hydroxylated monoclinic ZrO₂(-111), with 4.5 bridging OH per nm²", "note": "2p3/2 of Si in Si2Cl6, bonded to 2 Cl and Si, and to 2 O of the surface; its own record has a doubt; its sort is unchecked against measurements", "r²SCAN": 106.96, "HSE06": 107.12, "PBEsol": 106.8}, {"member": "hydroxylated monoclinic HfO₂(-111), with 2.3 terminal OH and 2.3 bridging OH per nm²", "note": "2p3/2 of Si in Si2Cl6, bonded to 3 Cl and Si, and to 2 O of the surface; its own record has a doubt; its sort is unchecked against measurements", "r²SCAN": 107.27, "HSE06": 107.44, "PBEsol": 107.08}], "agreement": {"margin": 0.1, "all methods": {"on_each_member's_sign": {"agree": 3, "disagree": 0}, "on_each_pair's_order": {"agree": 3, "disagree": 0}}, "HSE06 against r²SCAN": {"on_each_member's_sign": {"agree": 3, "disagree": 0}, "on_each_pair's_order": {"agree": 3, "disagree": 0}, "mean_difference": 0.147, "mean_absolute_difference_as_percent_of_the_mean_size": 0.1, "mean_absolute_difference_in_changes_between_members_as_percent_of_their_mean_size": 5.8}, "PBEsol against r²SCAN": {"on_each_member's_sign": {"agree": 3, "disagree": 0}, "on_each_pair's_order": {"agree": 3, "disagree": 0}, "mean_difference": -0.157, "mean_absolute_difference_as_percent_of_the_mean_size": 0.1, "mean_absolute_difference_in_changes_between_members_as_percent_of_their_mean_size": 6.7}}}, {"quantity": "shift from free Si2Cl6's Si bonded to 3 Cl and Si, in eV", "methods_and_checks": ["Plane-wave PAW DFT in VASP 6.6.1, as the difference of total energies with and without a core hole, corrected on a surface for the hole's periodic images. Each functional takes the same structure, which r²SCAN+rVV10 in our DFT code relaxed, mostly from a learned potential's proposal. Each element's binding energies are tied to one measured line, so the functionals' agreement on their size shows little, and it's their changes between members that test them. The runs have a frozen core, and on our test molecules r²SCAN's 2p shifts of Al, Si, P and S were on average 6 to 7% larger than all-electron PySCF's, by up to 0.6 eV, and some metals' were off by as large a share or more. A small shift whose initial- and final-state parts nearly cancel can be off by a larger one. A member with unlike atoms of an element gives the sort that its note names. Unless the quantity names an element, that atom can be of another element from one member to the next, as the one that binds comes first. Outside metals each face has its own zero, its vacuum level, so a change of binding energy between faces includes that of their potentials, and spectra wouldn't show it as it stands. Members can differ in their site and coverage, and their own records have the known errors."], "members": [{"member": "hydroxylated α-Al₂O₃(0001), with 15.3 bridging OH per nm²", "note": "2p3/2 of Si in Si2Cl6, bonded to 3 Cl and Si, and to O of the surface; counted from free Si2Cl6's Si bonded to 3 Cl and Si; its own record has a doubt; its sort is unchecked against measurements", "r²SCAN": -2.95, "HSE06": -2.95, "PBEsol": -2.94}, {"member": "hydroxylated monoclinic ZrO₂(-111), with 4.5 bridging OH per nm²", "note": "2p3/2 of Si in Si2Cl6, bonded to 2 Cl and Si, and to 2 O of the surface; counted from free Si2Cl6's Si bonded to 3 Cl and Si; its own record has a doubt; its sort is unchecked against measurements", "r²SCAN": -2.22, "HSE06": -2.18, "PBEsol": -2.25}, {"member": "hydroxylated monoclinic HfO₂(-111), with 2.3 terminal OH and 2.3 bridging OH per nm²", "note": "2p3/2 of Si in Si2Cl6, bonded to 3 Cl and Si, and to 2 O of the surface; counted from free Si2Cl6's Si bonded to 3 Cl and Si; its own record has a doubt; its sort is unchecked against measurements", "r²SCAN": -1.92, "HSE06": -1.86, "PBEsol": -1.97}], "agreement": {"margin": 0.1, "all methods": {"on_each_member's_sign": {"agree": 3, "disagree": 0}, "on_each_pair's_order": {"agree": 3, "disagree": 0}}, "HSE06 against r²SCAN": {"on_each_member's_sign": {"agree": 3, "disagree": 0}, "on_each_pair's_order": {"agree": 3, "disagree": 0}, "mean_difference": 0.0333, "mean_absolute_difference_as_percent_of_the_mean_size": 1.4, "mean_absolute_difference_in_changes_between_members_as_percent_of_their_mean_size": 5.8}, "PBEsol against r²SCAN": {"on_each_member's_sign": {"agree": 3, "disagree": 0}, "on_each_pair's_order": {"agree": 3, "disagree": 0}, "mean_difference": -0.0233, "mean_absolute_difference_as_percent_of_the_mean_size": 1.3, "mean_absolute_difference_in_changes_between_members_as_percent_of_their_mean_size": 5.8}}}, {"quantity": "Cl 2p3/2 binding energy from the clean face's vacuum level, in eV", "methods_and_checks": ["Plane-wave PAW DFT in VASP 6.6.1, as the difference of total energies with and without a core hole, corrected on a surface for the hole's periodic images. Each functional takes the same structure, which r²SCAN+rVV10 in our DFT code relaxed, mostly from a learned potential's proposal. Each element's binding energies are tied to one measured line, so the functionals' agreement on their size shows little, and it's their changes between members that test them. The runs have a frozen core, and on our test molecules r²SCAN's 2p shifts of Al, Si, P and S were on average 6 to 7% larger than all-electron PySCF's, by up to 0.6 eV, and some metals' were off by as large a share or more. A small shift whose initial- and final-state parts nearly cancel can be off by a larger one. A member with unlike atoms of an element gives the sort that its note names. Unless the quantity names an element, that atom can be of another element from one member to the next, as the one that binds comes first. Outside metals each face has its own zero, its vacuum level, so a change of binding energy between faces includes that of their potentials, and spectra wouldn't show it as it stands. Members can differ in their site and coverage, and their own records have the known errors."], "members": [{"member": "hydroxylated α-Al₂O₃(0001), with 15.3 bridging OH per nm²", "note": "2p3/2 of Cl in Si2Cl6, bonded to Si; the mean of 2 at 202.19 and 4 at 203.66 in r²SCAN; its own record has a doubt; its sort is unchecked against measurements", "r²SCAN": 203.17, "HSE06": 203.13, "PBEsol": 203.19}, {"member": "hydroxylated monoclinic ZrO₂(-111), with 4.5 bridging OH per nm²", "note": "2p3/2 of Cl in Si2Cl6, bonded to Zr of the surface; its own record has a doubt; its sort is unchecked against measurements", "r²SCAN": 203.15, "HSE06": 203.14, "PBEsol": 203.17}, {"member": "hydroxylated monoclinic HfO₂(-111), with 2.3 terminal OH and 2.3 bridging OH per nm²", "note": "2p3/2 of Cl in Si2Cl6, bonded to Si, and to Hf of the surface; its own record has a doubt; its sort is unchecked against measurements", "r²SCAN": 203.58, "HSE06": 203.59, "PBEsol": 203.59}], "agreement": {"margin": 0.1, "all methods": {"on_each_member's_sign": {"agree": 3, "disagree": 0}, "on_each_pair's_order": {"agree": 2, "disagree": 0, "too_close_to_tell": 1}}, "HSE06 against r²SCAN": {"on_each_member's_sign": {"agree": 3, "disagree": 0}, "on_each_pair's_order": {"agree": 2, "disagree": 0, "too_close_to_tell": 1}, "mean_difference": -0.0133, "mean_absolute_difference_as_percent_of_the_mean_size": 0.0, "mean_absolute_difference_in_changes_between_members_as_percent_of_their_mean_size": 11.6}, "PBEsol against r²SCAN": {"on_each_member's_sign": {"agree": 3, "disagree": 0}, "on_each_pair's_order": {"agree": 2, "disagree": 0, "too_close_to_tell": 1}, "mean_difference": 0.0167, "mean_absolute_difference_as_percent_of_the_mean_size": 0.0, "mean_absolute_difference_in_changes_between_members_as_percent_of_their_mean_size": 2.3}}}, {"quantity": "shift from free Si2Cl6's Cl bonded to Si, in eV", "methods_and_checks": ["Plane-wave PAW DFT in VASP 6.6.1, as the difference of total energies with and without a core hole, corrected on a surface for the hole's periodic images. Each functional takes the same structure, which r²SCAN+rVV10 in our DFT code relaxed, mostly from a learned potential's proposal. Each element's binding energies are tied to one measured line, so the functionals' agreement on their size shows little, and it's their changes between members that test them. The runs have a frozen core, and on our test molecules r²SCAN's 2p shifts of Al, Si, P and S were on average 6 to 7% larger than all-electron PySCF's, by up to 0.6 eV, and some metals' were off by as large a share or more. A small shift whose initial- and final-state parts nearly cancel can be off by a larger one. A member with unlike atoms of an element gives the sort that its note names. Unless the quantity names an element, that atom can be of another element from one member to the next, as the one that binds comes first. Outside metals each face has its own zero, its vacuum level, so a change of binding energy between faces includes that of their potentials, and spectra wouldn't show it as it stands. Members can differ in their site and coverage, and their own records have the known errors."], "members": [{"member": "hydroxylated α-Al₂O₃(0001), with 15.3 bridging OH per nm²", "note": "2p3/2 of Cl in Si2Cl6, bonded to Si; the mean of 2 at -4.27 and 4 at -2.79 in r²SCAN; counted from free Si2Cl6's Cl bonded to Si; its own record has a doubt; its sort is unchecked against measurements", "r²SCAN": -3.29, "HSE06": -3.34, "PBEsol": -3.23}, {"member": "hydroxylated monoclinic ZrO₂(-111), with 4.5 bridging OH per nm²", "note": "2p3/2 of Cl in Si2Cl6, bonded to Zr of the surface; counted from free Si2Cl6's Cl bonded to Si; its own record has a doubt; its sort is unchecked against measurements", "r²SCAN": -3.31, "HSE06": -3.32, "PBEsol": -3.25}, {"member": "hydroxylated monoclinic HfO₂(-111), with 2.3 terminal OH and 2.3 bridging OH per nm²", "note": "2p3/2 of Cl in Si2Cl6, bonded to Si, and to Hf of the surface; counted from free Si2Cl6's Cl bonded to Si; its own record has a doubt; its sort is unchecked against measurements", "r²SCAN": -2.88, "HSE06": -2.87, "PBEsol": -2.83}], "agreement": {"margin": 0.1, "all methods": {"on_each_member's_sign": {"agree": 3, "disagree": 0}, "on_each_pair's_order": {"agree": 2, "disagree": 0, "too_close_to_tell": 1}}, "HSE06 against r²SCAN": {"on_each_member's_sign": {"agree": 3, "disagree": 0}, "on_each_pair's_order": {"agree": 2, "disagree": 0, "too_close_to_tell": 1}, "mean_difference": -0.0167, "mean_absolute_difference_as_percent_of_the_mean_size": 0.7, "mean_absolute_difference_in_changes_between_members_as_percent_of_their_mean_size": 14.0}, "PBEsol against r²SCAN": {"on_each_member's_sign": {"agree": 3, "disagree": 0}, "on_each_pair's_order": {"agree": 2, "disagree": 0, "too_close_to_tell": 1}, "mean_difference": 0.0567, "mean_absolute_difference_as_percent_of_the_mean_size": 1.8, "mean_absolute_difference_in_changes_between_members_as_percent_of_their_mean_size": 2.3}}}, {"quantity": "shift from the substrate's own line, of a surface atom that the species has changed, in eV", "methods_and_checks": ["Plane-wave PAW DFT in VASP 6.6.1, as the difference of total energies with and without a core hole, corrected on a surface for the hole's periodic images. Each functional takes the same structure, which r²SCAN+rVV10 in our DFT code relaxed, mostly from a learned potential's proposal. Each element's binding energies are tied to one measured line, so the functionals' agreement on their size shows little, and it's their changes between members that test them. The runs have a frozen core, and on our test molecules r²SCAN's 2p shifts of Al, Si, P and S were on average 6 to 7% larger than all-electron PySCF's, by up to 0.6 eV, and some metals' were off by as large a share or more. A small shift whose initial- and final-state parts nearly cancel can be off by a larger one. A member with unlike atoms of an element gives the sort that its note names. Unless the quantity names an element, that atom can be of another element from one member to the next, as the one that binds comes first. Outside metals each face has its own zero, its vacuum level, so a change of binding energy between faces includes that of their potentials, and spectra wouldn't show it as it stands. Members can differ in their site and coverage, and their own records have the known errors."], "members": [{"member": "hydroxylated α-Al₂O₃(0001), with 15.3 bridging OH per nm²", "note": "1s of surface O bonded to Al, and to Si of the species; its own record has a doubt; its sort is unchecked against measurements", "r²SCAN": 0.47, "HSE06": 0.46, "PBEsol": 0.43}, {"member": "hydroxylated monoclinic ZrO₂(-111), with 4.5 bridging OH per nm²", "note": "3d5/2 of surface Zr bonded to 6 O, and to Cl of the species; its own record has a doubt; its sort is unchecked against measurements", "r²SCAN": 0.18, "HSE06": 0.2, "PBEsol": 0.15}, {"member": "hydroxylated monoclinic HfO₂(-111), with 2.3 terminal OH and 2.3 bridging OH per nm²", "note": "4f7/2 of surface Hf bonded to 7 O, and to Cl of the species; its own record has a doubt; its sort is unchecked against measurements", "r²SCAN": 0.25, "HSE06": 0.26, "PBEsol": 0.2}], "agreement": {"margin": 0.1, "all methods": {"on_each_member's_sign": {"agree": 3, "disagree": 0}, "on_each_pair's_order": {"agree": 2, "disagree": 0, "too_close_to_tell": 1}}, "HSE06 against r²SCAN": {"on_each_member's_sign": {"agree": 3, "disagree": 0}, "on_each_pair's_order": {"agree": 2, "disagree": 0, "too_close_to_tell": 1}, "mean_difference": 0.00667, "mean_absolute_difference_as_percent_of_the_mean_size": 4.4, "mean_absolute_difference_in_changes_between_members_as_percent_of_their_mean_size": 10.3}, "PBEsol against r²SCAN": {"on_each_member's_sign": {"agree": 3, "disagree": 0}, "on_each_pair's_order": {"agree": 2, "disagree": 0, "too_close_to_tell": 1}, "mean_difference": -0.04, "mean_absolute_difference_as_percent_of_the_mean_size": 13.3, "mean_absolute_difference_in_changes_between_members_as_percent_of_their_mean_size": 6.9}}}]}